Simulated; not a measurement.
{"material": "amorphous Sn₅₄Zn₃₁Zr₈In₇ oxide", "nominal_atomic_percent": {"In": 2.64, "O": 62.34, "Sn": 20.34, "Zn": 11.68, "Zr": 3.01}, "how_its_cells_were_made": "The learned potential PET-MAD-S 1.6 cooled 6 melts of about 100 atoms (starting temperature 3100 to 3500 K) at 69 to 78 K/ps, with its pressure corrected to DFT's, to 45% of their starting temperature, and then to 300 K in a few ps. VASP, in r²SCAN+rVV10 without spin, then relaxed each glass's atoms and volume at 0 K. Springs kept the hot anions from pairing. So fast a quench leaves more disorder than a real glass has, and the composition may really crystallise or unmix.", "cells": 6, "density": {"method": "The volume that VASP's r²SCAN+rVV10 gave after the learned potential's quench.", "known_error": "It was 4% from the measured density (root mean square) in 45 oxide glasses and dense films.", "g_per_cm3": 6.27}, "thermal_conductivity": {"method": "Calculated by the harmonic theory of Allen and Feldman, in r²SCAN+rVV10 without spin, by our plane-wave PAW DFT code. That relaxed each cell's atoms again at its volume, to 0.003 eV/Å, and found its force constants by perturbation theory, at 500 eV and Γ. They were interpolated to 4×4×4 wavevectors, with the long-ranged forces of the Born charges. A mode's diffusivity sums its couplings to the others by the heat flux, and we gave that sum's delta function a Gaussian's standard deviation of 1 to 1.1 meV, which is four spacings of the lower half of the modes. The modes have Bose–Einstein statistics, and the structure is frozen at every temperature. Anharmonicity, the long free paths of sound waves, any electrons' heat and a film's interfaces are left out.", "known_error": "It usually reads low, and it failed its check on films. For about 55 bulk oxide glasses at room temperature, it gave a median 0.8 of the measured value, and 0.65 to 1.1 for eight in ten. About a quarter of those were measured as diffusivities, which we multiplied by our own heat capacities. For 19 oxide and nitride films the median was 0.8 too, but that range was 0.5 to 1.6, and it predicted the changes between one laboratory's films no better than assuming none. In–Zn and In–Ga–Zn oxides read 0.45 to 0.75, and no oxide of Hf or Zr could be checked. Other temperatures are nearly unchecked, and the cold values can be much lower still, as Si₃N₄'s was at 100 K.", "numerical_tests": "In tests on three to fourteen oxide cells each, other k-points, a higher cutoff or HSE06 moved the value at 300 K by under 2%. Twice the atoms moved Al₂O₃'s by 2%, and SiO₂'s by −1 ± 8%. VASP's force constants, with our own sum, agreed within 3% in two cells.", "at_300_k_w_per_m_k": 0.827, "its_standard_error_over_the_cells": 0.01, "by_cell_at_300_k_w_per_m_k": {"1": 0.792, "2": 0.87, "3": 0.814, "4": 0.813, "5": 0.823, "6": 0.846}, "thermal_diffusivity_at_300_k_mm2_per_s": 0.326, "by_temperature_w_per_m_k": {"100 K": 0.452, "150 K": 0.602, "200 K": 0.705, "250 K": 0.777, "300 K": 0.827, "400 K": 0.887, "500 K": 0.921, "600 K": 0.94}}, "minimum_thermal_conductivity": {"method": "Cahill and Pohl's formula, for comparison, with the speeds of sound from Voigt's averages of VASP's r²SCAN+rVV10 elastic constants. For those a learned potential proposed how the ions follow a strain.", "known_error": "For about 75 oxides and nitrides, the value at 300 K was a median 1.0 times the measured one, and 0.7 to 1.6 for eight in ten. Such cells' Young's moduli average about a fifth under the measured ones, so the speeds are probably a tenth low.", "longitudinal_and_transverse_speeds_km_per_s": [5.12, 2.57], "at_300_k_w_per_m_k": 0.94, "at_high_temperature_w_per_m_k": 1.1}, "thermodynamics": {"method": "Our harmonic sums over the same r²SCAN+rVV10 modes of our DFT code, at constant volume.", "known_error": "They weren't checked against measurements. They leave out anharmonicity, expansion, the glass transition and the configurational entropy.", "heat_capacity_j_per_g_k": {"100 K": 0.175, "150 K": 0.258, "200 K": 0.322, "250 K": 0.37, "300 K": 0.404, "400 K": 0.448, "500 K": 0.472, "600 K": 0.487}, "vibrational_entropy_at_300_k_j_per_k_and_mole_of_atoms": 20.8, "zero_point_energy_mev_per_atom": 65.2}, "vibrations": {"method": "Our sums over the same harmonic r²SCAN+rVV10 modes and Allen–Feldman diffusivities of our DFT code, with the cells pooled. A participation ratio is 1 where all atoms share a mode's energy equally.", "known_error": "They weren't checked against measurements. In four cells of various glasses, VASP's wavenumbers agreed within about 5 cm⁻¹ (root mean square). So small a cell describes the lowest band poorly, and overstates a localised mode's participation ratio.", "columns": ["per cent of the modes", "their mean diffusivity in mm²/s", "per cent of the conductivity at 300 K", "their mean participation ratio at Γ", "per cent of the infrared intensity at Γ, by the Born charges of every cell"], "by_wavenumber_per_cm": {"0 to 50": [1.6, 0.893, 5.8, 0.19, 0.3], "50 to 100": [8.2, 0.492, 15.9, 0.26, 1.1], "100 to 150": [11.2, 0.419, 18.1, 0.32, 2.3], "150 to 200": [9.6, 0.395, 14.2, 0.37, 3.9], "200 to 250": [9.2, 0.325, 10.8, 0.39, 6.4], "250 to 300": [8.0, 0.255, 7.1, 0.38, 7.2], "300 to 350": [6.3, 0.223, 4.6, 0.33, 11.3], "350 to 400": [5.9, 0.207, 3.8, 0.27, 9.0], "400 to 450": [6.3, 0.231, 4.1, 0.26, 15.2], "450 to 500": [6.4, 0.268, 4.5, 0.28, 12.9], "500 to 550": [6.4, 0.255, 3.9, 0.26, 8.7], "550 to 600": [5.5, 0.232, 2.8, 0.25, 6.9], "600 to 650": [5.3, 0.213, 2.2, 0.2, 6.7], "650 to 700": [4.4, 0.176, 1.4, 0.16, 3.1], "700 to 750": [2.9, 0.102, 0.5, 0.1, 2.8], "750 to 800": [2.1, 0.072, 0.2, 0.06, 1.7], "800 to 850": [0.5, 0.015, 0.0, 0.02, 0.5], "850 to 900": [0.1, 0.022, 0.0, 0.01, 0.1]}}, "dielectric_response": {"method": "Perturbation theory in r²SCAN+rVV10 by our DFT code, on a shifted 2×2×2 mesh, with the ions' part from the harmonic modes at Γ. One soft mode can dominate that part in a cell, so these are medians over every cell.", "known_error": "These weren't themselves checked against measurements. In 356 oxide cells both constants were a median 2% above those of a method in VASP, whose static constant erred by about 25% against measured oxides. That one was 1.6 to 1.8 times too high for five of nine films with much La or Zr, and only 0.4 to 0.6 of the four highest measured constants, those of Nb₂O₅, SrTa₂O₆, LaLuO₃ and a bismuth borate.", "electronic_dielectric_constant": 4.26, "static_dielectric_constant": 16.8, "mean_born_charges_e": {"In": 3.33, "O": -2.13, "Sn": 4.05, "Zn": 2.23, "Zr": 5.06}}, "run_times": ["r²SCAN+rVV10 relaxation, perturbation theory with a field and Allen–Feldman sums in our DFT code, 6 runs (98 to 101 atoms): 569 to 695 s each on 16 vCPUs (AMD EPYC)."]}